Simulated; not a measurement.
{"formula": "K3AlSb2", "space_group": "Ibam", "property": "Bader charges", "method": {"name": "r²SCAN+rVV10, with Bader's analysis of the density", "program": "our DFT code", "known_error": "In our tests on over 100 crystals, our DFT code's and VASP's mean charges of an element differed by 0.01 e in the median, and by about 0.3 e at most, in perchlorates, where our DFT code's match a calculation with all the electrons."}, "notes": ["A Bader charge is not an oxidation state: in a salt it's usually smaller, and in an alloy it also counts how the atoms share the space.", "Our own script averages the atoms' charges, and gives any maximum of the density on a bond between two like atoms of a non-metal or metalloid to those atoms.", "The values leave out spin–orbit coupling.", "The remaining notes are on the crystal's structure and ground state.", "The gap in r²SCAN+rVV10 is typically 20 to 30% too narrow, by our tests."], "structure": {"cell": {"a": 8.394, "b": 14.85, "c": 7.105}, "sites": [["K", "4a", 0, 0, 0.25], ["K", "8j", 0.1977, 0.3234, 0], ["Al", "4b", 0.5, 0, 0.25], ["Sb", "8j", 0.1857, 0.5941, 0]], "relaxed_in": "r²SCAN+rVV10", "starting_structure": "a calculated one, made by putting other elements into a structure from the Materials Project or the Crystallography Open Database and relaxing it with the learned potential PET-OMat"}, "values": {"mean_charges_e": {"K": 0.75, "Al": 1.58, "Sb": -1.91}, "mean_basin_volumes_Å3": {"K": 26.1, "Al": 11.5, "Sb": 64.6}}, "ground_state": {"method": "r²SCAN+rVV10", "program": "our DFT code", "energy_above_hull_meV_per_atom": 0, "magnetic_order": "none"}, "run_times": {"this_property": ["Our DFT code, r²SCAN+rVV10 single point with Bader charges (12 atoms, 96 k-points): 45 s on 4 vCPUs (Intel Xeon)."]}}